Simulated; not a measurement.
{"formula": "NbPd2Au", "space_group": "Pmmn", "property": "Bader charges", "method": {"name": "r²SCAN, with Bader's analysis of the density", "program": "our DFT code", "known_error": "In our tests on over 100 crystals, our DFT code's and VASP's mean charges of an element differed by 0.01 e in the median, and by about 0.3 e at most, in perchlorates, where our DFT code's match a calculation with all the electrons."}, "notes": ["A Bader charge is not an oxidation state: in a salt it's usually smaller, and in an alloy it also counts how the atoms share the space.", "Our own script averages the atoms' charges, and gives any maximum of the density on a bond between two like atoms of a non-metal or metalloid to those atoms.", "Electrons between the atoms, as in an electride, count as an atom's unless the density has a maximum there.", "The values leave out spin–orbit coupling."], "structure": {"origin_choice": 2, "cell": {"a": 4.699, "b": 5.574, "c": 4.862}, "sites": [["Nb", "2a", 0.25, 0.25, 0.1635], ["Pd", "4e", 0.25, 0.5009, 0.6652], ["Au", "2b", 0.25, 0.75, 0.1614]], "relaxed_in": "r²SCAN", "starting_structure": "a calculated one from the Alexandria database"}, "values": {"mean_charges_e": {"Nb": 1.53, "Pd": -0.42, "Au": -0.69}, "mean_basin_volumes_Å3": {"Nb": 13.0, "Pd": 16.2, "Au": 18.4}}, "ground_state": {"method": "r²SCAN", "program": "our DFT code", "energy_above_hull_meV_per_atom": 15, "magnetic_order": "none"}, "run_times": {"this_property": ["Our DFT code, r²SCAN single point with Bader charges (8 atoms, 672 k-points): 29 s on 4 vCPUs (AMD EPYC)."]}}